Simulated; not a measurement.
{"formula": "Ac2FeCrO6", "space_group": "P4/mmm", "property": "orbital make-up of the electronic states", "method": {"name": "r²SCAN+U (U = 2.5 eV on Fe and 1 eV on Cr), with Löwdin's projections of the states", "program": "our DFT code", "known_error": "In our tests on eleven compounds of Cr to Ni, VASP's U, which acts on other orbitals than our DFT code's, gave the d states 1 to 9 points more of the valence edge, in one made the lowest empty state another band's, and moved the d states' centre up by up to 0.4 eV and the anion's p down by up to 0.6 in the five where those were compared, while another choice of orbitals often changes a share by 10 to 60% of itself."}, "notes": ["Our DFT code projects the states on free atoms' orbitals, made orthogonal by Löwdin's method, and our own script averages over energy, so counts and shares are approximate.", "A shell's centre is the mean energy of the middle 80% of its filled states, over all its element's atoms, and its marks are the means around their 10% and 90% points. Its count includes its share of the bonds, so a formally empty shell has one too.", "What a shell has below the lowest energy that is counted, as in the 2s bands of N, O and F, is left out, so its count can be short.", "Energies are from the valence-band top, and states are counted down to −12 eV. A shell may have gaps between its marks, so its centre is a mean and needn't be a level. Weight in a distant band can pull a mark far out, and the centre too.", "The U lowers the filled states of the shell that it acts on and raises the empty ones, so these figures depend on its size.", "The shares of the highest filled and the lowest empty state are means over any states that are degenerate with them. Those within 0.3 eV can differ, since a flatter band nearby can outweigh that state.", "The rest of the states lies in shells that aren't named, such as most elements' outer s, or in no orbital, as between the atoms. Most metals' empty p shells aren't projected on, so their neighbours' counts and shares take in part of that weight.", "The d shell of Ac is wide enough to take in part of the neighbours' states, so its weight in the filled states can be too high.", "The f shell of Ac is empty in the free atom, so its count is mixed in from other states, and its weight in the filled states depends much on the projection.", "The values leave out spin–orbit coupling.", "The remaining notes are on the crystal's structure and ground state.", "In our tests on oxides, the gap in r²SCAN with a U missed measured ones by 0.5 eV on average, and was about as often too wide as too narrow.", "r²SCAN+U can choose the wrong magnetic order, or give one to a crystal that really has none."], "caution": "The crystal's structure or ground state is in some doubt; see the notes after the results.", "values": {"filled_shells": {"Fe 3d": {"electrons_per_atom": 5.6, "centre_eV": -6.07, "lower_mark_eV": -7.3, "upper_mark_eV": -2.0}, "Cr 3d": {"electrons_per_atom": 4.1, "centre_eV": -2.23, "lower_mark_eV": -4.9, "upper_mark_eV": -0.2}, "Ac 6d": {"electrons_per_atom": 1.1, "centre_eV": -3.57, "lower_mark_eV": -5.4, "upper_mark_eV": -1.7}, "Ac 5f": {"electrons_per_atom": 0.4, "centre_eV": -3.17, "lower_mark_eV": -5.6, "upper_mark_eV": -1.5}, "O 2p": {"electrons_per_atom": 4.9, "centre_eV": -3.11, "lower_mark_eV": -5.3, "upper_mark_eV": -1.3}}, "shares_within_0.3_eV_of_the_valence_band_top_percent": {"Cr 3d": 60, "O 2p": 33, "Ac 6d": 3, "Ac 5f": 1, "Fe 3d": 1, "the rest": 2}, "shares_within_0.3_eV_of_the_conduction_band_bottom_percent": {"Fe 3d": 85, "O 2p": 9, "Ac 6d": 2, "Cr 3d": 2, "Ac 5f": 1, "the rest": 1}, "shares_of_the_highest_filled_state_percent": {"Cr 3d": 58, "O 2p": 37, "Ac 5f": 2, "the rest": 3}, "shares_of_the_lowest_empty_state_percent": {"Fe 3d": 81, "O 2p": 6, "Cr 3d": 6, "Ac 6d": 4, "Ac 5f": 2, "the rest": 1}}, "structure": {"cell": {"a": 5.606, "c": 3.955}, "sites": [["Fe", "1a", 0, 0, 0], ["Cr", "1c", 0.5, 0.5, 0], ["Ac", "2e", 0, 0.5, 0.5], ["O", "1b", 0, 0, 0.5], ["O", "1d", 0.5, 0.5, 0.5], ["O", "4j", 0.2518, 0.2518, 0]], "relaxed_in": "r²SCAN+U (U = 2.5 eV on Fe and 1 eV on Cr)", "starting_structure": "a calculated one from the Alexandria database"}, "ground_state": {"method": "r²SCAN+U", "program": "our DFT code", "energy_above_hull_meV_per_atom": 13, "magnetic_order": "antiferromagnetic"}, "notes_on_the_results": {"notes": ["The remaining notes are on the crystal's structure and ground state.", "In its magnetic order, a distortion shifts atoms by up to 0.01 Å, which is averaged out in the structure that is given."]}, "run_times": {"this_property": ["Our DFT code, r²SCAN+U single point with density of states (20 atoms, 80 k-points, 810-point k-mesh for the density of states, spin-polarised): 3.3 min on 16 vCPUs (Intel Xeon)."]}}